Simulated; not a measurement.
{"formula": "LaCu2Zn", "space_group": "R3m", "property": "Bader charges", "method": {"name": "r²SCAN, with Bader's analysis of the density", "program": "our DFT code", "known_error": "In our tests on over 100 crystals, our DFT code's and VASP's mean charges of an element differed by 0.01 e in the median, and by about 0.3 e at most, in perchlorates, where our DFT code's match a calculation with all the electrons."}, "notes": ["Sites are numbered by element in the order of the structure's list, and are given only where an element's atoms differ by 0.05 e or more.", "A Bader charge is not an oxidation state: in a salt it's usually smaller, and in an alloy it also counts how the atoms share the space.", "Our own script averages the atoms' charges, and gives any maximum of the density on a bond between two like atoms of a non-metal or metalloid to those atoms.", "Electrons between the atoms, as in an electride, count as an atom's unless the density has a maximum there."], "caution": "The crystal's structure or ground state is in some doubt; see the notes after the results.", "structure": {"cell": {"a": 4.219, "c": 15.151}, "sites": [["La", "3a", 0, 0, 0], ["Cu", "3a", 0, 0, 0.1982], ["Cu", "3a", 0, 0, 0.5143], ["Zn", "3a", 0, 0, 0.8012]], "relaxed_in": "r²SCAN", "starting_structure": "a calculated one from the Alexandria database"}, "values": {"mean_charges_e": {"La": 1.36, "Cu": -0.49, "Zn": -0.39}, "charges_of_unlike_sites_e": {"Cu1": -0.54, "Cu2": -0.43}, "mean_basin_volumes_Å3": {"La": 24.8, "Cu": 17.3, "Zn": 18.4}}, "ground_state": {"method": "r²SCAN", "program": "our DFT code", "energy_above_hull_meV_per_atom": 61, "magnetic_order": "none"}, "notes_on_the_results": {"notes": ["The remaining notes are on the crystal's structure and ground state.", "Another structure of this formula, one built by analogy with a form of LaMgCu₂, in space group P6_3/mmc, lies 44 meV per atom below the crystal."]}, "run_times": {"this_property": ["Our DFT code, r²SCAN single point with Bader charges (4 atoms, 3,125 k-points): 74 s on 4 vCPUs (Intel Xeon)."]}}